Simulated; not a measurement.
{"material": "amorphous SiO₂/largely crystalline HfO₂ with an oxide layer of 50% Ge and 50% V, at 3.6×10¹⁴ cations/cm²", "family": "thinner and thicker dipole layers between amorphous silica and largely crystalline hafnia", "design": {"dopant": "V", "codopant": "Ge", "share": 50, "cations": 4}, "added_cations_1e14_per_cm2": {"Ge": 1.81, "V": 1.81}, "method": "Learned potentials made this structure. NEP89 quenched the two films, and PET-MAD relaxed them, and then, with every mass set to 25 u, melted the middle of the stack at 5000 K, held it at 3200 K for 4.5 ps, cooled it to 1400 K in 9 ps and then to 100 K, and relaxed it. r²SCAN at 500 eV (PAW, Γ point, dipole correction) then relaxed it for up to 12 steps, towards 0.12 eV/Å. Atoms tagged 0 stayed where the potentials put them, and those tagged 2 moved as one body. The undoped stacks' and crystalline oxides' values were calculated beforehand in the DFT code, with the same PAW files. A threshold shift is the vacuum step of a blank, which is the same stack with a layer of HfO₂, less this stack's. The blank's layer has as many cations as this one. What HSE06 adds to the blank is taken from a blank with eight. No cell was tested for whether bonds still join the silica to the hafnia.", "check_against_measurements": "At this dose the method failed its check. With La, Al and Y, mean shifts from the blank were 0.165 V off, where predicting no shift gives 0.166, though the three came out in the measured order. From the stack with no layer, which wasn't the check's zero, they were 0.05 V off. The measured values were interpolated or scaled from other doses, and the other elements and quantities are unchecked at this one. No measured shift was compared for Ge. No measured shift was compared for V.", "limits": "There is no silicon channel, gate metal or fixed charge, and the layer was put at the interface by hand. The potentials have no explicit long-range electrostatics. PET-MAD's energies favour large dipoles more than r²SCAN's do, so it probably exaggerates differences between layers. The slab's free faces can set its gap. The melt's height is fixed by an assumed volume for each oxide, which the added thickness mostly repeats.", "note": "This is one small glass. Its step scatters from glass to glass by 0.6 to 1.2 V, depending on the layer, so only the mean of many is a prediction. A state's shares are as the DFT code divides it among the atoms, and another division would give other shares.", "zero_of_the_shifts": "The blank only adds HfO₂ to HfO₂, which should shift nothing, yet its vacuum step lies 0.21 ± 0.05 V from that of the stack with no layer, for an unknown cause. So the zero of these shifts is unsure by about that much, and those from the blank were mostly more negative than the measured ones. This layer's mean shift is negative from the blank and positive from the stack with no layer, so the calculation doesn't show which way it moves a threshold.", "threshold_shift_of_all_cells_V": {"mean": -0.14, "standard_error": 0.072, "cells": 121, "mean_from_the_stack_with_no_layer": 0.063}, "r2SCAN": {"vacuum_step_hafnia_less_silica_eV": -1.571, "slab_gap_eV": 2.793, "highest_filled_state_shares": {"O": 0.95, "Si": 0.0, "Hf": 0.04, "V": 0.0, "Ge": 0.0}, "lowest_empty_state_shares": {"O": 0.29, "Si": 0.0, "Hf": 0.06, "V": 0.65, "Ge": 0.0}, "threshold_shift_V": -0.294, "largest_force_left_eV_per_angstrom": 0.094, "dopants": {"Ge": {"effective_coordination_number": 4.45, "oxygen_bond_angstrom": 1.793, "share_of_its_oxygens_on_Si": 0.11, "share_of_its_oxygens_on_Hf": 0.67}, "V": {"effective_coordination_number": 4.08, "oxygen_bond_angstrom": 1.737, "share_of_its_oxygens_on_Si": 0.0, "share_of_its_oxygens_on_Hf": 0.78}}, "Si_O_Si_bridges": 47, "oxygens_on_one_Si": 2, "O_O_bonds": 0}, "structure_from_the_learned_potentials": {"cell_angstrom": [10.5, 10.5, 28.0], "elements": "O Si O O Si Si O O O O O Si O Si O Si O O Si O O O O Si Si O Si O Si O Si O O O Si Si O O Si O O O Si O Si O Si Si Si O O O Si Si O O O Si O O O O O O O Si O O O O O O O O O Hf Hf O O O O O O O O Hf O O O O O O O Hf O O O O O O Hf Hf O O O O Hf O Hf Hf O O O Hf Hf O O O O Hf O O O Hf O Hf O O O Hf Hf Hf O Hf O Hf O Hf Hf Hf Hf O O Hf O O O O V V Ge Ge O O O O O", "tags": "1000001100100110001011011011110010101011100100010011000011100010000010102122111222221221122212122111122111111221111212211121222222222211112211111111111111111", "positions_angstrom": [[8.44, 9.368, 9.521], [5.124, 1.172, 6.113], [5.323, 3.706, 8.451], [8.865, 1.651, 5.816], [7.66, 2.62, 6.335], [10.136, 1.412, 6.786], [7.953, 1.223, 12.181], [3.634, 0.34, 10.445], [8.237, 4.099, 6.083], [4.528, 6.225, 8.457], [2.303, 9.171, 12.64], [8.641, 9.618, 7.943], [7.549, 8.554, 5.092], [3.742, 1.277, 11.782], [3.774, 2.8, 11.233], [0.167, 6.698, 8.478], [8.772, 8.165, 7.241], [3.753, 8.69, 8.918], [2.818, 9.959, 9.349], [9.89, 0.076, 7.665], [9.974, 4.114, 10.091], [5.223, 1.039, 12.446], [0.75, 8.021, 7.681], [9.62, 7.058, 11.442], [0.98, 9.39, 11.74], [2.434, 0.303, 7.977], [7.326, 8.604, 10.432], [8.082, 7.541, 11.385], [2.493, 3.563, 10.663], [3.178, 4.661, 9.766], [5.025, 7.752, 8.502], [9.002, 6.321, 5.273], [6.29, 1.699, 10.137], [10.246, 2.674, 7.815], [9.501, 1.38, 11.723], [6.013, 2.256, 8.648], [10.489, 0.154, 12.034], [3.163, 4.462, 7.054], [10.447, 2.719, 9.398], [1.538, 4.321, 11.746], [6.576, 9.732, 11.285], [3.552, 1.296, 5.733], [1.809, 5.321, 6.752], [2.474, 1.264, 12.758], [9.44, 5.14, 6.301], [1.423, 5.681, 8.305], [2.34, 0.419, 6.367], [10.408, 4.273, 11.657], [8.935, 7.883, 5.633], [7.305, 10.165, 7.219], [1.48, 9.476, 10.18], [10.073, 2.814, 12.361], [4.047, 4.688, 8.446], [1.264, 8.144, 6.132], [5.156, 1.198, 7.751], [0.493, 4.634, 6.031], [6.237, 7.839, 9.552], [6.523, 0.83, 11.493], [9.554, 1.573, 10.11], [9.471, 5.82, 7.779], [0.996, 1.225, 5.962], [10.416, 8.448, 5.228], [9.699, 5.612, 12.185], [2.024, 6.709, 5.886], [6.22, 2.295, 5.623], [6.49, 9.203, 6.171], [7.465, 2.416, 7.939], [5.609, 8.139, 7.026], [10.245, 6.997, 9.964], [2.268, 9.375, 5.845], [1.522, 2.554, 9.809], [5.518, 10.246, 5.436], [4.396, 5.076, 22.858], [3.102, 1.948, 18.572], [6.88, 10.325, 21.091], [8.355, 3.326, 22.478], [9.457, 6.569, 18.717], [2.134, 1.648, 15.703], [0.611, 6.52, 17.404], [1.63, 3.322, 21.092], [4.398, 8.574, 22.855], [6.877, 3.327, 21.095], [9.602, 3.334, 20.89], [4.398, 1.575, 22.855], [6.882, 0.992, 15.328], [5.765, 5.076, 21.385], [4.355, 10.328, 20.898], [4.352, 9.011, 14.462], [5.149, 0.193, 17.066], [1.63, 6.822, 21.094], [1.956, 1.57, 22.905], [9.65, 1.578, 22.844], [8.148, 1.639, 19.11], [0.517, 5.073, 21.377], [7.867, 9.095, 15.331], [7.21, 8.577, 22.906], [1.955, 5.07, 22.907], [0.215, 1.436, 19.212], [3.101, 7.579, 17.711], [5.522, 1.567, 19.263], [1.497, 1.425, 17.512], [0.52, 8.572, 21.375], [4.352, 6.828, 20.9], [5.571, 5.172, 19.265], [0.243, 8.607, 19.147], [0.779, 4.311, 14.393], [8.899, 0.58, 15.638], [10.205, 1.258, 14.421], [6.771, 1.67, 17.465], [0.52, 1.572, 21.374], [7.211, 1.575, 22.905], [2.404, 10.111, 18.037], [6.027, 7.971, 16.813], [9.282, 10.315, 18.854], [4.462, 3.467, 18.762], [1.956, 8.574, 22.906], [2.749, 6.611, 13.85], [6.879, 6.825, 21.096], [1.633, 10.323, 21.089], [1.385, 2.303, 14.059], [5.191, 8.671, 19.277], [5.638, 3.239, 17.232], [9.648, 5.078, 22.851], [9.429, 3.214, 18.694], [9.65, 8.574, 22.846], [8.356, 6.824, 22.479], [4.35, 3.331, 20.9], [9.603, 6.827, 20.89], [7.208, 5.075, 22.908], [3.101, 3.322, 22.484], [8.356, 10.324, 22.476], [5.767, 1.575, 21.384], [9.606, 10.326, 20.89], [3.102, 10.322, 22.481], [3.076, 5.043, 18.74], [5.843, 9.739, 15.478], [10.398, 10.365, 17.059], [4.507, 6.837, 18.804], [3.102, 6.822, 22.484], [5.768, 8.576, 21.383], [4.2, 10.49, 18.808], [8.717, 2.244, 16.807], [8.426, 4.896, 18.604], [1.405, 8.474, 17.332], [0.381, 5.041, 19.314], [1.613, 8.702, 15.386], [3.194, 3.738, 14.033], [0.046, 8.131, 12.175], [2.322, 5.017, 14.577], [7.697, 8.27, 17.001], [1.548, 5.011, 17.799], [2.752, 8.352, 14.122], [2.568, 5.058, 16.281], [8.232, 8.31, 18.773], [8.633, 6.925, 16.76], [0.721, 3.416, 17.498], [7.791, 10.228, 17.449]]}, "structure_after_r2SCAN": {"cell_angstrom": [10.5, 10.5, 28.0], "elements": "O Si O O Si Si O O O O O Si O Si O Si O O Si O O O O Si Si O Si O Si O Si O O O Si Si O O Si O O O Si O Si O Si Si Si O O O Si Si O O O Si O O O O O O O Si O O O O O O O O O Hf Hf O O O O O O O O Hf O O O O O O O Hf O O O O O O Hf Hf O O O O Hf O Hf Hf O O O Hf Hf O O O O Hf O O O Hf O Hf O O O Hf Hf Hf O Hf O Hf O Hf Hf Hf Hf O O Hf O O O O V V Ge Ge O O O O O", "tags": "1000001100100110001011011011110010101011100100010011000011100010000010102122111222221221122212122111122111111221111212211121222222222211112211111111111111111", "positions_angstrom": [[8.433, 9.377, 9.521], [5.124, 1.172, 6.113], [5.323, 3.706, 8.451], [8.865, 1.651, 5.816], [7.66, 2.62, 6.335], [10.136, 1.412, 6.786], [7.95, 1.207, 12.177], [3.598, 0.365, 10.493], [8.237, 4.099, 6.083], [4.528, 6.225, 8.457], [2.27, 9.185, 12.764], [8.641, 9.618, 7.943], [7.549, 8.554, 5.092], [3.721, 1.291, 11.848], [3.743, 2.813, 11.301], [0.167, 6.698, 8.478], [8.772, 8.165, 7.241], [3.753, 8.69, 8.918], [2.819, 9.965, 9.371], [9.89, 0.076, 7.665], [9.971, 4.101, 10.095], [5.225, 1.05, 12.462], [0.75, 8.021, 7.681], [9.611, 7.074, 11.442], [0.99, 9.399, 11.798], [2.434, 0.303, 7.977], [7.317, 8.614, 10.428], [8.073, 7.563, 11.396], [2.487, 3.568, 10.681], [3.18, 4.65, 9.769], [5.025, 7.752, 8.502], [9.002, 6.321, 5.273], [6.282, 1.715, 10.142], [10.246, 2.674, 7.815], [9.504, 1.382, 11.743], [6.013, 2.256, 8.648], [10.518, 0.185, 12.099], [3.163, 4.462, 7.054], [10.451, 2.706, 9.404], [1.526, 4.326, 11.764], [6.544, 9.741, 11.262], [3.552, 1.296, 5.733], [1.809, 5.321, 6.752], [2.507, 1.3, 12.899], [9.44, 5.14, 6.301], [1.423, 5.681, 8.305], [2.34, 0.419, 6.367], [10.397, 4.272, 11.662], [8.935, 7.883, 5.633], [7.305, 10.165, 7.219], [1.505, 9.466, 10.239], [10.06, 2.823, 12.38], [4.047, 4.688, 8.446], [1.264, 8.144, 6.132], [5.156, 1.198, 7.751], [0.493, 4.634, 6.031], [6.24, 7.833, 9.547], [6.511, 0.837, 11.493], [9.572, 1.557, 10.128], [9.471, 5.82, 7.779], [0.996, 1.225, 5.962], [10.416, 8.448, 5.228], [9.698, 5.622, 12.172], [2.024, 6.709, 5.886], [6.22, 2.295, 5.623], [6.49, 9.203, 6.171], [7.465, 2.416, 7.939], [5.609, 8.139, 7.026], [10.232, 7.002, 9.96], [2.268, 9.375, 5.845], [1.524, 2.556, 9.823], [5.518, 10.246, 5.436], [4.316, 5.218, 23.099], [3.057, 2.088, 18.746], [6.8, 10.466, 21.332], [8.275, 3.467, 22.719], [9.398, 6.705, 18.951], [2.01, 1.747, 15.88], [0.559, 6.668, 17.639], [1.55, 3.464, 21.333], [4.318, 8.716, 23.096], [6.797, 3.468, 21.336], [9.522, 3.475, 21.131], [4.318, 1.717, 23.096], [6.813, 1.099, 15.568], [5.685, 5.218, 21.626], [4.275, 10.469, 21.139], [4.286, 9.089, 14.672], [5.09, 0.285, 17.308], [1.55, 6.964, 21.335], [1.876, 1.712, 23.146], [9.57, 1.719, 23.085], [8.082, 1.772, 19.335], [0.436, 5.214, 21.618], [7.818, 9.223, 15.572], [7.13, 8.718, 23.147], [1.875, 5.211, 23.148], [0.157, 1.575, 19.443], [3.034, 7.73, 17.965], [5.457, 1.69, 19.497], [1.432, 1.567, 17.723], [0.44, 8.713, 21.616], [4.271, 6.969, 21.141], [5.497, 5.31, 19.509], [0.179, 8.754, 19.37], [0.715, 4.332, 14.481], [8.852, 0.719, 15.841], [10.127, 1.345, 14.556], [6.702, 1.776, 17.682], [0.44, 1.713, 21.615], [7.13, 1.716, 23.146], [2.33, 10.258, 18.275], [5.973, 8.107, 17.048], [9.236, 10.441, 19.082], [4.411, 3.598, 18.996], [1.876, 8.715, 23.147], [2.662, 6.684, 14.049], [6.799, 6.966, 21.337], [1.552, 10.464, 21.33], [1.352, 2.337, 14.179], [5.122, 8.81, 19.524], [5.59, 3.359, 17.472], [9.568, 5.219, 23.092], [9.361, 3.342, 18.922], [9.57, 8.715, 23.087], [8.276, 6.965, 22.72], [4.27, 3.472, 21.141], [9.523, 6.968, 21.131], [7.128, 5.216, 23.149], [3.021, 3.463, 22.725], [8.276, 10.465, 22.717], [5.687, 1.716, 21.625], [9.526, 10.467, 21.131], [3.022, 10.463, 22.722], [3.024, 5.169, 18.918], [5.771, 9.842, 15.706], [10.346, 10.509, 17.271], [4.452, 6.983, 19.033], [3.022, 6.963, 22.725], [5.688, 8.717, 21.624], [4.129, 10.626, 19.042], [8.664, 2.367, 17.028], [8.37, 5.033, 18.858], [1.353, 8.62, 17.541], [0.328, 5.183, 19.549], [1.591, 8.817, 15.585], [3.143, 3.801, 14.215], [0.035, 8.143, 12.183], [2.238, 5.072, 14.738], [7.651, 8.406, 17.226], [1.476, 5.148, 18.013], [2.691, 8.432, 14.296], [2.423, 5.142, 16.447], [8.157, 8.432, 19.01], [8.592, 7.057, 17.001], [0.653, 3.547, 17.736], [7.753, 10.344, 17.684]]}, "run_times": ["melt and quench of 2 cells with the learned potential PET-MAD, 64 runs (157 atoms): 1,964 to 4,456 s each on 4 vCPUs (AMD EPYC, Intel Xeon).", "r²SCAN relaxation, 128 runs (157 atoms): 90 to 927 s each on 16 vCPUs (AMD EPYC, Intel Xeon).", "HSE06 single point, 4 runs (157 atoms): 409 to 701 s each on 16 vCPUs (AMD EPYC)."]}